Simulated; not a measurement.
{"formula": "Ca2MnPd3Sb4", "space_group": "P-4m2", "property": "magnetocrystalline anisotropy and orbital moments", "method": {"name": "r²SCAN with spin–orbit coupling, in the projected form, by second variation, summed by tetrahedra", "program": "dft", "known_error": "On 20 ferromagnetic metals in our tests, given their measured structures and orders, it had the measured easy direction for 16 and the anisotropy constant within a factor of two for 10, but another order can reverse its sign. r²SCAN has no unique form for spins that can tilt. On 60 random magnets with small cells, in the DFT code but with smearing, older PAW data and coarser k-meshes, the spin–orbit part in its multicollinear form, which we trust less, differed from the projected form's by a median of 21%, and had the other sign for 6. In the projected form, second variation came within 10% of self-consistent runs for 56 of the 58 of those that had both."}, "notes": ["The anisotropy is for 0 K, and includes the dipolar energy. We haven't tested the orbital moments against measurements.", "An element's sites are numbered as they come in the structure.", "The remaining notes are on the crystal's structure and ground state.", "r²SCAN can give a metal moments that are too large, or that the real one lacks, and can choose the wrong order."], "values": {"anisotropy_constant_MJ_per_m3": -0.46, "anisotropy_energy_meV_per_magnetic_atom": -0.65, "easy_plane_at_right_angles_to": "c", "direction_is_clear_of_the_k_point_error": true, "field_that_turns_it_out_of_the_plane_T": 5.6, "spin_magnetisation_T": 0.2, "orbital_moments_μB": {"spins along c": {"Mn": 0.02, "Pd2": 0.002, "Sb3": 0.007}, "spins along a": {"Mn": 0.019, "Pd2": 0.008, "Sb3": 0.006}}}, "structure": {"cell": {"a": 4.445, "c": 11.522}, "sites": [["Ca", "2g", 0, 0.5, 0.2436], ["Mn", "1a", 0, 0, 0], ["Pd", "1b", 0.5, 0.5, 0], ["Pd", "2g", 0, 0.5, 0.6356], ["Sb", "1c", 0.5, 0.5, 0.5], ["Sb", "1d", 0, 0, 0.5], ["Sb", "2g", 0, 0.5, 0.8629]], "relaxed_in": "r²SCAN", "starting_structure": "a calculated one from the Alexandria database"}, "ground_state": {"method": "r²SCAN", "program": "dft", "energy_above_hull_meV_per_atom": 48, "magnetic_order": "ferromagnetic"}, "notes_on_the_results": {"notes": ["Spin–orbit coupling is added to the collinear state by second variation. In r²SCAN the spin moments within atomic spheres are Mn 4.07, Pd2 −0.04, Sb3 −0.06 μB.", "The spins lie in the plane at right angles to c. Along c they cost 0.65 meV per magnetic atom more, so K = −0.46 MJ/m³, to within about 0.05 from the k-points and how they are summed.", "In meV per magnetic atom, the energy along a less that along c is made of −0.63 from spin–orbit coupling in second variation with smearing, +0.03 from removing the smearing and −0.04 from the dipolar fields between the atoms (without a sample's shape). Half the change in each element's spin–orbit energy is Ca −0.01, Mn −0.06, Pd −0.35, Sb −0.14. That splits what two elements cause together equally between them, and would add up to the first part if second order were exact.", "Orbital moments are means over a site's atoms, projected on orthogonalised (Löwdin) atomic orbitals, in second variation, and positive where parallel to the atom's spin.", "As a magnet it has no easy axis, and so no magnetic hardness.", "The dipolar part is summed over the spin density of the run without spin–orbit coupling. It leaves out each atom's field on itself, taking an atom to be all the points that lie nearest to it.", "In its projected form, r²SCAN sees the spin density only along the direction that is being tested, so a tilt of the spins away from that direction has no exchange field.", "The finest k-mesh has 5,832 points. The directions' energies are summed on it by tetrahedra, which have no smearing but converge more slowly with the k-mesh. The density, the spin and orbital moments and the elements' shares have a Gaussian smearing of 0.1 eV. The PAW data and the cutoff, of 528 eV, are the defaults of the DFT code."]}, "run_times": {"this_property": ["r²SCAN single point (10 atoms, 216 k-points, spin-polarised): 52 s on 4 vCPUs (Intel Xeon).", "NumPy and SciPy, dipolar sum over the spin density: 8 s on 4 vCPUs (Intel Xeon).", "r²SCAN single point with force-theorem magnetic anisotropy, continued from the converged state, 2 runs (10 atoms, 216 k-points, spin-polarised): 6.4 min (1,728-point k-mesh for the non-self-consistent bands) and 14 min (5,832-point k-mesh for the non-self-consistent bands) on 4 vCPUs (Intel Xeon).", "Together these used 85 vCPU-minutes."]}}